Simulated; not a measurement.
{"formula": "Y2Ni12P7", "space_group": "P-3", "property": "optical response and colour of a metal", "method": {"name": "r²SCAN", "program": "dft", "known_error": "In our tests on 21 metals, its reflectance near 633 nm missed the measured one by 4 percentage points in the median, but by 19 to 28 in copper, TiN and AuAl₂, and in an earlier test by 38 in VN."}, "notes": ["The spectrum is that of independent particles, without local fields or spin–orbit coupling. The free electrons' damping isn't calculated, but taken as 0.1 eV. The transitions between bands are smeared by 0.1 eV, and their lifetimes, which would smooth peaks and dips, are left out.", "A reflectance is a flat surface's at normal incidence, and the colour is that of its mirror reflection in daylight. They and ε are means over polarisations. The film is free-standing and has that mean ε, and the sunlight is AM1.5G. The sphere is far smaller than the wavelength, and a value for a range is a mean over photon energy.", "The lowest plasmon is taken as the first energy at which ε₁ rises through zero with an ε₂ under 2, or under 5 if that zero is sharp. The strongest peak of energy loss can lie far higher. Over 8 eV ε₁ often grazes zero, so the plasmon can be many eV wide, and another zero could have counted. Its energy hasn't been tested against measurement."], "caution": "The crystal's structure or ground state is in some doubt; see the notes after the results.", "structure": {"cell": {"a": 9, "c": 3.676}, "sites": [["Y", "2d", "1/3", "2/3", 0.2493], ["Ni", "6g", 0.0572, 0.4338, 0.7496], ["Ni", "6g", 0.1143, 0.2548, 0.2552], ["P", "1a", 0, 0, 0], ["P", "6g", 0.1106, 0.7048, 0.7494]], "relaxed_in": "r²SCAN", "starting_structure": "a calculated one from the Alexandria database"}, "values": {"unscreened_plasma_energy_of_free_electrons_eV": 2.48, "least_unscreened_plasma_energy_over_polarisations_eV": 1.86, "polarisation_of_plasmon_and_onset": "along c", "lowest_plasmon_eV": 19.9, "interband_onset_eV": null, "reflectance_percent": {"450 nm": 43, "550 nm": 46, "633 nm": 51, "650 nm": 52}, "permittivity_at_633_nm": {"ε1": -1.0, "ε2": 15}, "interband_ε2": {"0.5 eV": 64, "0.75 eV": 42, "1 eV": 37, "1.25 eV": 30, "1.5 eV": 21, "2 eV": 15, "3 eV": 11, "5 eV": 6.7}, "plasmonic_quality_−ε1/ε2_at_633_nm": 0.07, "colour_CIELAB": {"L*": 74, "a*": 3, "b*": 4, "C*": 5}, "sunlight_absorbed_by_an_opaque_piece_percent": 46, "daylight_through_a_10_nm_film_percent": 32, "width_of_hyperbolic_range_eV": 0.0, "absorption_of_a_small_sphere_in_water_um2_per_um3": {"400 to 700 nm": 18, "700 to 1350 nm": 6.0}, "mean_interband_ε2_from_800_to_2500_nm": 37}, "ground_state": {"method": "r²SCAN", "program": "dft", "energy_above_hull_meV_per_atom": 7, "magnetic_order": "none"}, "notes_on_the_results": {"notes": ["The free electrons' plasma energy is 2.48 eV (1.9 across c and 3.4 along c). The plasmon is given for light polarised along c, where the crystal conducts best. That polarisation's ε₁ first rises through zero at 1.50 eV, but with an ε₂ of 16 that is too damped to count as a plasmon. The lowest zero that is sharp, or has little loss, is the plasmon at 19.90 eV.", "Up to 8 eV, the mean ε₂ of the transitions between bands has a local peak of 8.9 at 6.0 eV. For light polarised along c, the ε₂ of the transitions between bands is already over 1 at 0.3 eV, the lowest energy that is looked at, so no onset is given. A clear window, in which it stays under 1 just above the plasmon, is looked for only where the plasmon lies under 5 eV.", "At 633 nm, by axis, ε is −2.4 + 16i across c and 1.7 + 14i along c. Depending on the polarisation, it reflects 53% across c and 46% along c, a contrast of 8 points by the unrounded values.", "The absorption of a small sphere of it in water has no strong, clear peak between 0.5 and 5 eV, but rises to 48 μm² per μm³ by 5 eV. The sphere's plasmon needs ε₁ near −3.5 and a small ε₂.", "From 1.50 eV to 2.28 eV, ε₁ is negative for one polarisation and positive for another, and that is the widest of several such stretches. But to count as hyperbolic it has to be larger in size than ε₂ in both, and no such range is 0.05 eV wide. Within that stretch it comes nearest at 2.00 eV, where ε is −2.0 + 16i across c and 1.8 + 14i along c.", "The remaining notes are on the crystal's structure and ground state.", "The crystal lies 7 meV per atom above another structure of this formula, one from the Materials Project in space group P-6."]}, "run_times": {"this_property": ["r²SCAN single point with independent-particle optics (21 atoms, 300 k-points, 291 bands, k·p interpolation between the k-points): 1.9 min on 16 vCPUs (Intel Xeon)."]}}